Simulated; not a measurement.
{"material": "amorphous Ti₁O₁.₄₅N₀.₃₆ on GaAs", "family": "amorphous insulators on silicon, germanium and other cubic channels", "design": {"channel": "GaAs", "host": "Ti", "guest": null, "share": 0.3, "nitrogen": 0.2}, "what": "one periodic stack of amorphous Ti₁O₁.₄₅N₀.₃₆ and GaAs(001), with two interfaces", "formula": "Ga48Ti48As40N20O78", "method": "A stack is periodic, with two abrupt interfaces on GaAs(001), and has no native oxide, interlayer, hydrogen or fixed charge. Both of the channel's faces end in Ga. The insulator has just enough extra anions to take the electrons of the faces' cut bonds. The insulator was melted and quenched between the faces by the learned potential PET-MAD, with every mass set to 25 u, under restraints that keep the channel whole, its back bonds free of anions, the anions apart and the film unpolarised. Then r²SCAN relaxed it for up to about eight steps at one k-point, with the channel's inner planes held, and lined up the two sides by the potentials at their atoms. The insulator's edges are medians over 6 cells of the glass alone, which PET-MAD quenched and r²SCAN relaxed. They are from PBE0 with 1/ε∞ of exact exchange, in one snapshot of PET-MAD's zero-point and 300 K vibrations. The channel's edges are HSE06's at r²SCAN's lattice, with the valence edge raised as spin–orbit coupling raises r²SCAN's. The code is our DFT code, but for the channel's lattice and spin–orbit shift and the glass's ε∞, which are VASP's.", "check_against_measurements": {"summary": "This method failed its check, against internal photoemission from one group on 12 channels and photoemission from seven groups on silicon. Between channels, a change in the insulator's conduction edge over the channel's valence edge was 0.68 eV off (root mean square), where 0.5 was allowed and predicting no change gives 0.70. A change of insulator was 0.69 eV off for electrons, against 0.64, and 0.87 for holes, against 0.92. Without silica, both were about twice as far off as predicting no change. Against internal photoemission, the conduction edges of insulators other than silica lay 0.5 eV too low on silicon, on average, and 0.5 eV too high on germanium. Barriers for holes were 0.7 eV too high on average, and Al₂O₃'s and HfO₂'s on silicon 0.9 to 2.3 eV too high. Nine of the alloy channels weren't compared, SiGe among them. The channel's gap, which the barrier for electrons subtracts, is unchecked, as are the density, the permittivity and the bonds.", "properties": {}}, "caveats": ["The potential feels no long-range field, and it sets where the ions near the interface end up, and so the interface's dipole. Melting eight pairs again in r²SCAN moved their mean barriers by up to 0.7 eV, and the standard errors leave that out.", "A stack has a gap if r²SCAN gives it over 0.3 eV at its one k-point. The others are averaged in, and the mean is unsound if they are the majority.", "By our own rule, a cell is partly crystallised if its cations' strongest Bragg peak is over half a perfect crystal's. Glassy ones have 0.15 to 0.4 of it, and some lie between.", "The hybrid's gaps of these glasses can miss those of real films by about 2 eV either way. Silica's is 9.9 eV against a measured 8.9 (Afanas'ev and Stesmans, 2000)."], "this_stack": {"electron_barrier_ev": 0.432, "hole_barrier_ev": 1.774, "r2scan_gap_at_one_k_point_ev": 1.273}, "mean_of_all_stacks": {"electron_barrier_ev": 0.37, "hole_barrier_ev": 1.835, "percent_with_a_gap": 100.0}, "partly_crystallised": false, "strongest_bragg_peak_of_the_cations": 0.185, "mean_atom_of_the_channel_faces": {"bonds_to_insulator_anions": 2.0, "bonds_to_insulator_cations": 0.25, "bonds_along_the_face": 0.0, "share_with_under_four_bonds": 0.0}, "largest_force_left_ev_angstrom": 0.252, "quench_ps": 14.1, "structure_from_learned_potential": {"lattice_angstrom": [[11.336, 0.0, 0.0], [0.0, 11.336, 0.0], [0.0, 0.0, 31.029]], "sites_fractional": [["Ga", 0.9595, 0.9776, 0.4568], ["Ga", 0.277, 0.2426, 0.4564], ["Ga", 0.0006, 0.5236, 0.4729], ["Ga", 0.2745, 0.8085, 0.4653], ["Ga", 0.5056, 0.9942, 0.4454], ["Ga", 0.7002, 0.2124, 0.4483], ["Ga", 0.477, 0.4874, 0.4582], ["Ga", 0.7521, 0.7687, 0.4514], ["As", 0.1254, 0.379, 0.4228], ["As", 0.3751, 0.1204, 0.4043], ["As", 0.1184, 0.8773, 0.4145], ["As", 0.3623, 0.6339, 0.4182], ["As", 0.6148, 0.3774, 0.4078], ["As", 0.8733, 0.131, 0.4115], ["As", 0.6262, 0.8685, 0.4013], ["As", 0.8785, 0.6226, 0.4158], ["Ga", 0.0057, 0.2571, 0.3687], ["Ga", 0.2424, 0.9964, 0.3646], ["Ga", 0.0014, 0.7462, 0.3671], ["Ga", 0.2461, 0.5008, 0.3702], ["Ga", 0.4979, 0.2504, 0.3622], ["Ga", 0.7537, 0.0026, 0.3635], ["Ga", 0.4925, 0.7403, 0.3652], ["Ga", 0.7518, 0.5001, 0.3665], ["As", 0.125, 0.125, 0.3197], ["As", 0.375, 0.375, 0.3197], ["As", 0.125, 0.625, 0.3197], ["As", 0.375, 0.875, 0.3197], ["As", 0.625, 0.125, 0.3197], ["As", 0.875, 0.375, 0.3197], ["As", 0.625, 0.625, 0.3197], ["As", 0.875, 0.875, 0.3197], ["Ga", 0.0, 0.0, 0.274], ["Ga", 0.25, 0.25, 0.274], ["Ga", 0.0, 0.5, 0.274], ["Ga", 0.25, 0.75, 0.274], ["Ga", 0.5, 0.0, 0.274], ["Ga", 0.75, 0.25, 0.274], ["Ga", 0.5, 0.5, 0.274], ["Ga", 0.75, 0.75, 0.274], ["As", 0.125, 0.375, 0.2283], ["As", 0.375, 0.125, 0.2283], ["As", 0.125, 0.875, 0.2283], ["As", 0.375, 0.625, 0.2283], ["As", 0.625, 0.375, 0.2283], ["As", 0.875, 0.125, 0.2283], ["As", 0.625, 0.875, 0.2283], ["As", 0.875, 0.625, 0.2283], ["Ga", 0.0, 0.25, 0.1827], ["Ga", 0.25, 0.0, 0.1827], ["Ga", 0.0, 0.75, 0.1827], ["Ga", 0.25, 0.5, 0.1827], ["Ga", 0.5, 0.25, 0.1827], ["Ga", 0.75, 0.0, 0.1827], ["Ga", 0.5, 0.75, 0.1827], ["Ga", 0.75, 0.5, 0.1827], ["As", 0.125, 0.125, 0.137], ["As", 0.375, 0.375, 0.137], ["As", 0.125, 0.625, 0.137], ["As", 0.375, 0.875, 0.137], ["As", 0.625, 0.125, 0.137], ["As", 0.875, 0.375, 0.137], ["As", 0.625, 0.625, 0.137], ["As", 0.875, 0.875, 0.137], ["Ga", 0.0004, 0.0013, 0.0914], ["Ga", 0.2576, 0.2441, 0.0895], ["Ga", 0.0047, 0.4974, 0.0913], ["Ga", 0.251, 0.752, 0.0885], ["Ga", 0.5, 0.0008, 0.0881], ["Ga", 0.7489, 0.2509, 0.09], ["Ga", 0.4982, 0.5051, 0.0925], ["Ga", 0.7495, 0.7525, 0.0916], ["As", 0.1394, 0.3783, 0.0454], ["As", 0.3781, 0.1219, 0.0376], ["As", 0.1276, 0.8863, 0.0431], ["As", 0.3861, 0.6307, 0.0425], ["As", 0.6199, 0.3822, 0.0475], ["As", 0.8745, 0.1202, 0.0444], ["As", 0.6346, 0.8799, 0.0431], ["As", 0.8786, 0.6271, 0.048], ["Ga", 0.0235, 0.232, 0.007], ["Ga", 0.2294, 0.0154, 0.9884], ["Ga", 0.985, 0.7681, 0.0038], ["Ga", 0.2922, 0.4763, 0.999], ["Ga", 0.4976, 0.2701, 0.996], ["Ga", 0.7734, 0.983, 0.9926], ["Ga", 0.5298, 0.7438, 0.9958], ["Ga", 0.7333, 0.5236, 0.0056], ["O", 0.0405, 0.449, 0.598], ["O", 0.9528, 0.8509, 0.6578], ["O", 0.8233, 0.9234, 0.564], ["O", 0.5706, 0.9701, 0.5507], ["O", 0.5391, 0.1155, 0.712], ["N", 0.6261, 0.0805, 0.4738], ["Ti", 0.7054, 0.5999, 0.6424], ["Ti", 0.4886, 0.0808, 0.5931], ["Ti", 0.8072, 0.947, 0.8058], ["O", 0.4813, 0.8358, 0.9504], ["O", 0.1236, 0.1345, 0.6632], ["O", 0.1571, 0.3203, 0.8136], ["N", 0.8392, 0.8302, 0.7589], ["Ti", 0.8389, 0.1183, 0.6725], ["N", 0.5873, 0.6648, 0.7819], ["O", 0.783, 0.4763, 0.9513], ["O", 0.7316, 0.776, 0.6296], ["Ti", 0.9181, 0.5955, 0.8638], ["O", 0.3857, 0.3657, 0.9685], ["Ti", 0.0608, 0.2452, 0.6159], ["O", 0.2049, 0.3429, 0.908], ["N", 0.6237, 0.1893, 0.852], ["Ti", 0.7384, 0.3145, 0.8376], ["O", 0.3981, 0.3612, 0.7813], ["O", 0.272, 0.5501, 0.9461], ["Ti", 0.5773, 0.8088, 0.6527], ["N", 0.0532, 0.5772, 0.824], ["O", 0.8674, 0.2629, 0.8104], ["Ti", 0.9147, 0.9061, 0.7129], ["O", 0.1374, 0.6108, 0.677], ["Ti", 0.181, 0.5276, 0.6306], ["O", 0.4648, 0.5459, 0.7267], ["O", 0.2383, 0.2836, 0.7244], ["O", 0.2216, 0.9143, 0.6445], ["O", 0.0025, 0.3002, 0.8726], ["N", 0.3413, 0.7699, 0.6964], ["Ti", 0.8938, 0.3858, 0.9187], ["O", 0.9357, 0.6793, 0.5765], ["Ti", 0.8783, 0.8172, 0.6025], ["O", 0.001, 0.9277, 0.9025], ["O", 0.8106, 0.1237, 0.5294], ["N", 0.6, 0.8174, 0.7127], ["Ti", 0.086, 0.9772, 0.6298], ["O", 0.0295, 0.0119, 0.5096], ["Ti", 0.2786, 0.2586, 0.7818], ["O", 0.3668, 0.1272, 0.8078], ["Ti", 0.6025, 0.6284, 0.5393], ["O", 0.4879, 0.733, 0.5561], ["O", 0.8558, 0.5149, 0.6416], ["O", 0.4942, 0.1074, 0.9197], ["Ti", 0.419, 0.8709, 0.5369], ["Ti", 0.5571, 0.2133, 0.6688], ["O", 0.5444, 0.6458, 0.6468], ["O", 0.647, 0.3952, 0.7951], ["N", 0.4214, 0.8848, 0.4782], ["N", 0.0157, 0.517, 0.904], ["N", 0.5308, 0.4897, 0.5166], ["Ti", 0.3642, 0.4299, 0.9041], ["O", 0.3392, 0.5179, 0.6405], ["O", 0.4006, 0.1513, 0.6392], ["Ti", 0.201, 0.0253, 0.5357], ["Ti", 0.5813, 0.9745, 0.7369], ["O", 0.5279, 0.4784, 0.9136], ["N", 0.4785, 0.9302, 0.6399], ["Ti", 0.1964, 0.6604, 0.8276], ["O", 0.453, 0.9721, 0.8597], ["O", 0.6347, 0.631, 0.9733], ["Ti", 0.1902, 0.7342, 0.7146], ["O", 0.8762, 0.7175, 0.8966], ["O", 0.4131, 0.3262, 0.4749], ["Ti", 0.119, 0.4377, 0.8563], ["Ti", 0.9034, 0.5138, 0.58], ["N", 0.1171, 0.0891, 0.5842], ["Ti", 0.4213, 0.744, 0.7525], ["Ti", 0.1452, 0.628, 0.921], ["Ti", 0.4283, 0.9566, 0.9195], ["O", 0.2131, 0.93, 0.8273], ["N", 0.9786, 0.2988, 0.9552], ["N", 0.23, 0.8383, 0.5251], ["Ti", 0.6724, 0.155, 0.9185], ["O", 0.9318, 0.2743, 0.6525], ["O", 0.1662, 0.7548, 0.8795], ["Ti", 0.2813, 0.2283, 0.6724], ["O", 0.0771, 0.6417, 0.5028], ["Ti", 0.3621, 0.9528, 0.8102], ["Ti", 0.5151, 0.4749, 0.7829], ["Ti", 0.4715, 0.1586, 0.8595], ["Ti", 0.4707, 0.4962, 0.6717], ["O", 0.6771, 0.7006, 0.4967], ["Ti", 0.8373, 0.3017, 0.5353], ["O", 0.6321, 0.2268, 0.9677], ["O", 0.1976, 0.329, 0.6337], ["N", 0.2515, 0.6889, 0.7662], ["O", 0.621, 0.1334, 0.622], ["O", 0.6271, 0.6865, 0.8831], ["Ti", 0.533, 0.3227, 0.5178], ["O", 0.7168, 0.5867, 0.5803], ["O", 0.4678, 0.535, 0.8351], ["O", 0.0828, 0.6987, 0.965], ["O", 0.4047, 0.3039, 0.8733], ["O", 0.0942, 0.8986, 0.7248], ["N", 0.2525, 0.5349, 0.8639], ["Ti", 0.6588, 0.5588, 0.9163], ["O", 0.636, 0.4432, 0.6527], ["O", 0.6651, 0.0004, 0.7845], ["Ti", 0.9466, 0.0557, 0.5593], ["O", 0.1231, 0.1311, 0.7771], ["O", 0.727, 0.2413, 0.6822], ["Ti", 0.355, 0.9302, 0.6803], ["N", 0.7911, 0.3634, 0.585], ["O", 0.1111, 0.1105, 0.8722], ["O", 0.7806, 0.2748, 0.8977], ["N", 0.4259, 0.9221, 0.7528], ["O", 0.9746, 0.2314, 0.5614], ["O", 0.697, 0.3036, 0.5006], ["O", 0.916, 0.0622, 0.6231], ["O", 0.7767, 0.8889, 0.8563], ["O", 0.1856, 0.6398, 0.5878], ["Ti", 0.7903, 0.3652, 0.6442], ["O", 0.8186, 0.9045, 0.4773], ["Ti", 0.1006, 0.2286, 0.9181], ["Ti", 0.5271, 0.6826, 0.8367], ["O", 0.7474, 0.6251, 0.7015], ["O", 0.9317, 0.046, 0.8146], ["Ti", 0.1256, 0.0637, 0.7253], ["O", 0.4024, 0.7781, 0.8192], ["O", 0.4413, 0.332, 0.6793], ["N", 0.2646, 0.9655, 0.9295], ["O", 0.1308, 0.1387, 0.972], ["O", 0.0384, 0.8772, 0.5819], ["O", 0.2829, 0.0678, 0.7088], ["Ti", 0.1122, 0.7326, 0.5496], ["Ti", 0.1529, 0.9406, 0.8841], ["N", 0.7514, 0.0154, 0.9335], ["O", 0.7661, 0.9873, 0.6917], ["O", 0.954, 0.0738, 0.7139], ["O", 0.4898, 0.2238, 0.5589], ["Ti", 0.7074, 0.7225, 0.7435], ["O", 0.3503, 0.0109, 0.5633], ["O", 0.8699, 0.8513, 0.9746], ["Ti", 0.7069, 0.9995, 0.5171], ["Ti", 0.8537, 0.8797, 0.9112], ["Ti", 0.0142, 0.1812, 0.8242], ["O", 0.2334, 0.14, 0.499], ["O", 0.9114, 0.4493, 0.5183], ["O", 0.7896, 0.4868, 0.8664]]}, "structure_after_r2scan": {"lattice_angstrom": [[11.336, 0.0, 0.0], [0.0, 11.336, 0.0], [0.0, 0.0, 31.029]], "sites_fractional": [["Ga", 0.956, 0.9746, 0.4557], ["Ga", 0.273, 0.2401, 0.4562], ["Ga", 0.9983, 0.5177, 0.4734], ["Ga", 0.2722, 0.8037, 0.4628], ["Ga", 0.5038, 0.9941, 0.4453], ["Ga", 0.7002, 0.2135, 0.4493], ["Ga", 0.4748, 0.4796, 0.4582], ["Ga", 0.7487, 0.7631, 0.4523], ["As", 0.1235, 0.3774, 0.4231], ["As", 0.3731, 0.1197, 0.4042], ["As", 0.116, 0.8759, 0.4135], ["As", 0.3616, 0.6294, 0.4186], ["As", 0.6145, 0.3765, 0.4083], ["As", 0.8711, 0.1305, 0.4118], ["As", 0.6249, 0.8667, 0.402], ["As", 0.8773, 0.6202, 0.4163], ["Ga", 0.0049, 0.2561, 0.3686], ["Ga", 0.2415, 0.9951, 0.3641], ["Ga", 0.9992, 0.7439, 0.3668], ["Ga", 0.245, 0.4989, 0.3698], ["Ga", 0.4973, 0.2497, 0.3625], ["Ga", 0.752, 0.0012, 0.3637], ["Ga", 0.4909, 0.7387, 0.3653], ["Ga", 0.7511, 0.4996, 0.3666], ["As", 0.125, 0.125, 0.3197], ["As", 0.375, 0.375, 0.3197], ["As", 0.125, 0.625, 0.3197], ["As", 0.375, 0.875, 0.3197], ["As", 0.625, 0.125, 0.3197], ["As", 0.875, 0.375, 0.3197], ["As", 0.625, 0.625, 0.3197], ["As", 0.875, 0.875, 0.3197], ["Ga", 0.0, 0.0, 0.274], ["Ga", 0.25, 0.25, 0.274], ["Ga", 0.0, 0.5, 0.274], ["Ga", 0.25, 0.75, 0.274], ["Ga", 0.5, 0.0, 0.274], ["Ga", 0.75, 0.25, 0.274], ["Ga", 0.5, 0.5, 0.274], ["Ga", 0.75, 0.75, 0.274], ["As", 0.125, 0.375, 0.2283], ["As", 0.375, 0.125, 0.2283], ["As", 0.125, 0.875, 0.2283], ["As", 0.375, 0.625, 0.2283], ["As", 0.625, 0.375, 0.2283], ["As", 0.875, 0.125, 0.2283], ["As", 0.625, 0.875, 0.2283], ["As", 0.875, 0.625, 0.2283], ["Ga", 0.0, 0.25, 0.1827], ["Ga", 0.25, 0.0, 0.1827], ["Ga", 0.0, 0.75, 0.1827], ["Ga", 0.25, 0.5, 0.1827], ["Ga", 0.5, 0.25, 0.1827], ["Ga", 0.75, 0.0, 0.1827], ["Ga", 0.5, 0.75, 0.1827], ["Ga", 0.75, 0.5, 0.1827], ["As", 0.125, 0.125, 0.137], ["As", 0.375, 0.375, 0.137], ["As", 0.125, 0.625, 0.137], ["As", 0.375, 0.875, 0.137], ["As", 0.625, 0.125, 0.137], ["As", 0.875, 0.375, 0.137], ["As", 0.625, 0.625, 0.137], ["As", 0.875, 0.875, 0.137], ["Ga", 0.9987, 0.0026, 0.0912], ["Ga", 0.2565, 0.2445, 0.0897], ["Ga", 0.0046, 0.4971, 0.0918], ["Ga", 0.2477, 0.7533, 0.0892], ["Ga", 0.4986, 0.0021, 0.0891], ["Ga", 0.7488, 0.2503, 0.0902], ["Ga", 0.4985, 0.5048, 0.0927], ["Ga", 0.75, 0.7511, 0.0922], ["As", 0.1366, 0.3782, 0.046], ["As", 0.3772, 0.1218, 0.0381], ["As", 0.1236, 0.8856, 0.043], ["As", 0.3799, 0.629, 0.0444], ["As", 0.6205, 0.381, 0.0476], ["As", 0.8716, 0.1201, 0.0437], ["As", 0.6355, 0.8826, 0.0458], ["As", 0.8781, 0.6251, 0.0481], ["Ga", 0.0188, 0.2361, 0.0068], ["Ga", 0.2238, 0.0193, 0.9901], ["Ga", 0.9793, 0.768, 0.0038], ["Ga", 0.2886, 0.4741, 0.0005], ["Ga", 0.4964, 0.2701, 0.9965], ["Ga", 0.7705, 0.9797, 0.9928], ["Ga", 0.5226, 0.747, 0.0027], ["Ga", 0.7363, 0.5192, 0.0055], ["O", 0.0411, 0.4799, 0.6023], ["O", 0.9453, 0.8454, 0.6555], ["O", 0.811, 0.9243, 0.5673], ["O", 0.5665, 0.966, 0.5494], ["O", 0.533, 0.1067, 0.7101], ["N", 0.6207, 0.0839, 0.4751], ["Ti", 0.6984, 0.6004, 0.6419], ["Ti", 0.4864, 0.0659, 0.5901], ["Ti", 0.8117, 0.9464, 0.8062], ["O", 0.4784, 0.8364, 0.9562], ["O", 0.1299, 0.1001, 0.664], ["O", 0.158, 0.3139, 0.813], ["N", 0.8349, 0.8228, 0.7598], ["Ti", 0.8519, 0.115, 0.6775], ["N", 0.5784, 0.6614, 0.782], ["O", 0.7738, 0.4819, 0.9474], ["O", 0.7249, 0.7578, 0.632], ["Ti", 0.9209, 0.5935, 0.8604], ["O", 0.3808, 0.3635, 0.9707], ["Ti", 0.0526, 0.2086, 0.6166], ["O", 0.2033, 0.3438, 0.9089], ["N", 0.6202, 0.1885, 0.8545], ["Ti", 0.7442, 0.3071, 0.8356], ["O", 0.3962, 0.3365, 0.7785], ["O", 0.2662, 0.5485, 0.9479], ["Ti", 0.5185, 0.7828, 0.6625], ["N", 0.0631, 0.5809, 0.8221], ["O", 0.8711, 0.2453, 0.8103], ["Ti", 0.9118, 0.8967, 0.7136], ["O", 0.141, 0.6393, 0.6787], ["Ti", 0.1727, 0.555, 0.6309], ["O", 0.4695, 0.5097, 0.7236], ["O", 0.2324, 0.2265, 0.7233], ["O", 0.2126, 0.8766, 0.6397], ["O", 0.0048, 0.3012, 0.8722], ["N", 0.373, 0.7838, 0.6932], ["Ti", 0.8919, 0.3867, 0.9155], ["O", 0.9186, 0.6753, 0.5745], ["Ti", 0.861, 0.8076, 0.6029], ["O", 0.996, 0.9226, 0.905], ["O", 0.8113, 0.1169, 0.5286], ["N", 0.5962, 0.8156, 0.7161], ["Ti", 0.0768, 0.9515, 0.6307], ["O", 0.0259, 0.0037, 0.5089], ["Ti", 0.2732, 0.2378, 0.783], ["O", 0.359, 0.1184, 0.8149], ["Ti", 0.5966, 0.6191, 0.5392], ["O", 0.4784, 0.7228, 0.5538], ["O", 0.8457, 0.5101, 0.6429], ["O", 0.4911, 0.1077, 0.9235], ["Ti", 0.4141, 0.8628, 0.535], ["Ti", 0.5752, 0.2206, 0.6724], ["O", 0.5337, 0.6181, 0.6443], ["O", 0.6482, 0.379, 0.7919], ["N", 0.418, 0.8818, 0.4769], ["N", 0.017, 0.5167, 0.9014], ["N", 0.5264, 0.4803, 0.5173], ["Ti", 0.3561, 0.4304, 0.9059], ["O", 0.3201, 0.5012, 0.6434], ["O", 0.3595, 0.1057, 0.637], ["Ti", 0.1973, 0.0184, 0.5334], ["Ti", 0.5918, 0.979, 0.739], ["O", 0.51, 0.4962, 0.9183], ["N", 0.4846, 0.9181, 0.6332], ["Ti", 0.2062, 0.6689, 0.8285], ["O", 0.4538, 0.9627, 0.8659], ["O", 0.6302, 0.6364, 0.9794], ["Ti", 0.2093, 0.7589, 0.7122], ["O", 0.8708, 0.7158, 0.8926], ["O", 0.4094, 0.321, 0.4751], ["Ti", 0.1209, 0.4416, 0.8535], ["Ti", 0.8985, 0.5122, 0.5807], ["N", 0.1137, 0.0649, 0.5843], ["Ti", 0.438, 0.7608, 0.7557], ["Ti", 0.1413, 0.6257, 0.9219], ["Ti", 0.4258, 0.9563, 0.9249], ["O", 0.2093, 0.9194, 0.8316], ["N", 0.9732, 0.3058, 0.9549], ["N", 0.2237, 0.8368, 0.5222], ["Ti", 0.6726, 0.1563, 0.9191], ["O", 0.9349, 0.2682, 0.6552], ["O", 0.1642, 0.7516, 0.8818], ["Ti", 0.2802, 0.2246, 0.666], ["O", 0.0717, 0.6369, 0.5033], ["Ti", 0.3625, 0.9466, 0.8182], ["Ti", 0.5122, 0.4515, 0.7809], ["Ti", 0.469, 0.1584, 0.8641], ["Ti", 0.4642, 0.4747, 0.6687], ["O", 0.6763, 0.6908, 0.4974], ["Ti", 0.8394, 0.2942, 0.5364], ["O", 0.6318, 0.232, 0.9674], ["O", 0.184, 0.3007, 0.6293], ["N", 0.2588, 0.7103, 0.7646], ["O", 0.6019, 0.1402, 0.6252], ["O", 0.6259, 0.6829, 0.8825], ["Ti", 0.53, 0.3129, 0.5175], ["O", 0.7067, 0.5715, 0.5809], ["O", 0.4717, 0.511, 0.8333], ["O", 0.0741, 0.6933, 0.9655], ["O", 0.4076, 0.3044, 0.8772], ["O", 0.0851, 0.8872, 0.7218], ["N", 0.2562, 0.536, 0.8634], ["Ti", 0.6421, 0.5725, 0.9238], ["O", 0.6261, 0.4062, 0.6555], ["O", 0.6904, 0.0266, 0.7806], ["Ti", 0.9442, 0.0402, 0.5589], ["O", 0.127, 0.1147, 0.7812], ["O", 0.7377, 0.2324, 0.6881], ["Ti", 0.3411, 0.9519, 0.6627], ["N", 0.7949, 0.351, 0.5871], ["O", 0.1085, 0.1079, 0.8754], ["O", 0.7822, 0.272, 0.896], ["N", 0.4573, 0.9197, 0.7691], ["O", 0.9773, 0.2188, 0.5624], ["O", 0.697, 0.3008, 0.5027], ["O", 0.925, 0.0642, 0.6253], ["O", 0.7665, 0.8943, 0.8564], ["O", 0.1906, 0.6615, 0.5881], ["Ti", 0.7919, 0.3583, 0.6463], ["O", 0.8149, 0.9015, 0.4779], ["Ti", 0.0972, 0.232, 0.9188], ["Ti", 0.52, 0.6621, 0.838], ["O", 0.7313, 0.6121, 0.7029], ["O", 0.9421, 0.0306, 0.8186], ["Ti", 0.136, 0.0563, 0.7264], ["O", 0.3926, 0.7573, 0.827], ["O", 0.4263, 0.306, 0.6717], ["N", 0.2605, 0.9635, 0.9323], ["O", 0.1268, 0.143, 0.9731], ["O", 0.0226, 0.8681, 0.5796], ["O", 0.2836, 0.9981, 0.7171], ["Ti", 0.1061, 0.7357, 0.5474], ["Ti", 0.1482, 0.9362, 0.8872], ["N", 0.7474, 0.0143, 0.9341], ["O", 0.7719, 0.9824, 0.6913], ["O", 0.9569, 0.0641, 0.7195], ["O", 0.485, 0.2144, 0.5591], ["Ti", 0.7023, 0.7142, 0.7442], ["O", 0.3477, 0.0032, 0.5614], ["O", 0.8606, 0.8456, 0.9744], ["Ti", 0.7053, 0.9973, 0.5154], ["Ti", 0.8466, 0.8754, 0.9102], ["Ti", 0.0194, 0.1716, 0.8259], ["O", 0.2263, 0.1387, 0.4989], ["O", 0.9149, 0.441, 0.5206], ["O", 0.8109, 0.4719, 0.8566]]}, "definitions": "The barrier for holes is the channel's valence edge less the insulator's, and that for electrons is the insulator's conduction edge less the channel's. By our own rule, the glass's valence edge passes over one filled level for every 20 anions, which in oxides usually puts it 0.2 to 0.7 eV under the highest, and with nitrogen can put it further. Its conduction edge passes over up to as many empty levels that are spread over fewer than ten atoms.", "run_times": ["r²SCAN and HSE06 on the channel's crystal in our DFT code (8 atoms): 46 s on 16 vCPUs (Intel Xeon).", "melt, quench and vibrations of the glass with PET-MAD, 6 runs (107 atoms): 2,569 to 3,257 s each on 4 vCPUs (AMD EPYC).", "r²SCAN relaxation of the glass in our DFT code, 6 runs (107 atoms): 249 to 757 s each on 16 vCPUs (AMD EPYC).", "levels of the glass in our DFT code, once with HSE06 and twice with dielectric-dependent PBE0, 6 runs (107 atoms): 299 to 1,063 s each on 16 vCPUs (AMD EPYC, Intel Xeon).", "melt and quench of the insulator on the channel with PET-MAD, 10 runs (234 atoms): 559 to 3,916 s each on 16 vCPUs (AMD EPYC, Intel Xeon).", "r²SCAN relaxation of the stack in our DFT code, 10 runs (234 atoms): 244 to 543 s each on 16 vCPUs (AMD EPYC)."]}